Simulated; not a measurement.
{"material": "amorphous SiO₂/largely crystalline HfO₂ with an oxide layer of 50% Ra and 50% Zr, at 10.9×10¹⁴ cations/cm²", "family": "thinner and thicker dipole layers between amorphous silica and largely crystalline hafnia", "design": {"dopant": "Ra", "codopant": "Zr", "share": 50, "cations": 12}, "added_cations_1e14_per_cm2": {"Ra": 5.44, "Zr": 5.44}, "method": "Learned potentials made this structure. NEP89 quenched the two films, and PET-MAD relaxed them, and then, with every mass set to 25 u, melted the middle of the stack at 5000 K, held it at 3200 K for 4.5 ps, cooled it to 1400 K in 9 ps and then to 100 K, and relaxed it. r²SCAN at 500 eV (PAW, Γ point, dipole correction) then relaxed it for up to 12 steps, towards 0.12 eV/Å. Atoms tagged 0 stayed where the potentials put them, and those tagged 2 moved as one body. The undoped stacks' and crystalline oxides' values were calculated beforehand in the DFT code, with the same PAW files. A threshold shift is the vacuum step of a blank, which is the same stack with a layer of HfO₂, less this stack's. The blank's layer has as many cations as this one. What HSE06 adds to the blank is taken from a blank with eight. No cell was tested for whether bonds still join the silica to the hafnia.", "check_against_measurements": "At this dose the method failed its check. With La, Al and Y, mean shifts from the blank were 0.37 V off, where predicting no shift gives 0.29, though the three came out in the measured order. From the stack with no layer, which wasn't the check's zero, they were 0.20 V off. The measured values were interpolated or scaled from other doses, and the other elements and quantities are unchecked at this one. No measured shift was compared for Ra. No measured shift was compared for Zr.", "limits": "There is no silicon channel, gate metal or fixed charge, and the layer was put at the interface by hand. The potentials have no explicit long-range electrostatics. PET-MAD's energies favour large dipoles more than r²SCAN's do, so it probably exaggerates differences between layers. The slab's free faces can set its gap. The melt's height is fixed by an assumed volume for each oxide, which the added thickness mostly repeats.", "note": "This is one small glass. Its step scatters from glass to glass by 0.6 to 1.2 V, depending on the layer, so only the mean of many is a prediction. A state's shares are as the DFT code divides it among the atoms, and another division would give other shares.", "zero_of_the_shifts": "The blank only adds HfO₂ to HfO₂, which should shift nothing, yet its vacuum step lies 0.41 ± 0.05 V from that of the stack with no layer, for an unknown cause. So the zero of these shifts is unsure by about that much, and those from the blank were mostly more negative than the measured ones.", "threshold_shift_of_all_cells_V": {"mean": -0.946, "standard_error": 0.072, "cells": 127, "mean_from_the_stack_with_no_layer": -0.534}, "r2SCAN": {"vacuum_step_hafnia_less_silica_eV": -1.246, "slab_gap_eV": 3.993, "highest_filled_state_shares": {"O": 0.94, "Si": 0.0, "Hf": 0.0, "Zr": 0.02, "Ra": 0.03}, "lowest_empty_state_shares": {"O": 0.39, "Si": 0.0, "Hf": 0.6, "Zr": 0.0, "Ra": 0.0}, "threshold_shift_V": -0.1, "largest_force_left_eV_per_angstrom": 0.077, "dopants": {"Ra": {"effective_coordination_number": 6.55, "oxygen_bond_angstrom": 2.847, "share_of_its_oxygens_on_Si": 0.21, "share_of_its_oxygens_on_Hf": 0.54}, "Zr": {"effective_coordination_number": 4.96, "oxygen_bond_angstrom": 2.061, "share_of_its_oxygens_on_Si": 0.33, "share_of_its_oxygens_on_Hf": 0.29}}, "Si_O_Si_bridges": 44, "oxygens_on_one_Si": 8, "O_O_bonds": 0}, "HSE06_on_that_structure": {"vacuum_step_hafnia_less_silica_eV": -1.37, "slab_gap_eV": 4.989}, "structure_from_the_learned_potentials": {"cell_angstrom": [10.5, 10.5, 31.0], "elements": "O Si Si Si O O O Si O O O O O O O Si O O Si Si O O Si O O Si O O Si O Si O Si O Si O O O Si O O O O O Si Si O O O Si O O O O Si O O Si O O O O O Si O Si O Si Si Si O O O O Hf O O O Hf Hf O Hf O Hf Hf O O Hf O O O O Hf O O O O Hf Hf O O O Hf O O Hf O O O O Hf O Hf Hf O O Hf Hf Hf O O O O O O O O O Hf O O Hf Hf Hf Hf O O O O Hf O O O O Zr O Zr Zr Ra O Ra O O O O Zr O O O Ra Ra O Zr O O Zr Ra O O Ra O O O O", "tags": "000101011001010100111011011100010111100000010000100101010111101011000101121212111112222212121112122222221121222112121211212212111121221211222111111111111111111111111111111111", "positions_angstrom": [[7.743, 0.365, 5.462], [9.655, 6.299, 8.08], [7.18, 1.645, 6.337], [8.284, 6.405, 10.824], [1.966, 5.513, 5.664], [2.655, 4.018, 9.599], [10.245, 7.582, 7.295], [2.338, 9.472, 10.26], [2.196, 0.568, 10.627], [6.762, 8.245, 5.267], [7.498, 1.3, 7.915], [10.055, 0.43, 10.422], [8.402, 5.485, 7.43], [7.388, 7.736, 10.716], [0.429, 5.288, 8.002], [0.451, 10.298, 14.389], [3.124, 0.401, 6.688], [3.268, 7.054, 7.426], [10.347, 9.847, 11.586], [1.752, 3.849, 10.942], [7.054, 5.325, 10.762], [9.973, 4.476, 5.71], [5.479, 5.77, 10.896], [5.22, 6.93, 12.017], [5.882, 6.712, 7.254], [10.422, 5.42, 12.867], [8.884, 9.292, 11.993], [7.285, 10.226, 10.018], [1.796, 0.036, 7.558], [5.55, 1.588, 6.137], [4.544, 6.226, 8.013], [0.989, 8.815, 10.987], [3.195, 3.532, 8.104], [9.331, 6.51, 9.628], [4.272, 3.195, 12.367], [0.504, 0.159, 12.825], [4.617, 3.422, 13.951], [1.057, 1.199, 8.452], [6.973, 10.341, 8.464], [4.412, 6.795, 5.128], [4.245, 4.676, 7.63], [9.366, 8.758, 5.276], [4.045, 2.17, 8.213], [4.792, 4.466, 11.495], [7.913, 9.271, 5.856], [8.308, 4.665, 6.032], [7.144, 5.593, 5.229], [2.264, 9.379, 8.603], [2.672, 3.189, 12.12], [2.872, 6.86, 5.848], [5.365, 10.351, 8.106], [4.777, 6.357, 9.589], [7.734, 9.245, 7.505], [3.706, 8.881, 10.914], [6.051, 6.814, 5.643], [0.598, 2.782, 10.572], [7.751, 3.126, 6.007], [7.44, 9.238, 11.268], [1.879, 9.923, 15.076], [4.069, 8.568, 13.582], [2.335, 3.554, 17.958], [1.903, 3.441, 7.092], [9.807, 4.022, 13.487], [0.908, 4.65, 6.569], [0.998, 5.104, 11.651], [4.716, 8.5, 12.141], [0.64, 10.018, 6.587], [0.274, 8.526, 6.096], [4.538, 0.976, 7.255], [0.851, 1.304, 10.025], [1.712, 7.989, 5.458], [6.108, 9.41, 12.198], [0.29, 6.114, 16.892], [2.212, 5.787, 24.051], [9.964, 2.284, 21.669], [10.185, 2.292, 23.844], [8.526, 6.044, 20.659], [2.213, 9.288, 24.054], [4.854, 2.182, 21.783], [4.65, 5.951, 21.72], [6.111, 2.338, 20.196], [10.192, 5.555, 21.685], [0.399, 7.483, 21.996], [3.679, 9.286, 25.451], [6.343, 0.544, 24.349], [7.458, 2.295, 24.052], [4.931, 5.793, 23.867], [6.343, 7.542, 24.35], [7.402, 4.494, 18.528], [4.974, 0.54, 25.824], [0.359, 5.118, 19.75], [7.789, 4.044, 25.868], [10.183, 9.424, 21.68], [5.856, 4.048, 22.137], [0.914, 3.941, 22.129], [7.456, 9.293, 24.054], [0.877, 0.599, 22.269], [3.679, 2.286, 25.451], [8.936, 2.292, 25.432], [10.228, 7.542, 25.799], [7.787, 0.545, 25.867], [10.184, 5.791, 23.844], [3.678, 5.787, 25.449], [4.93, 9.292, 23.868], [3.556, 7.62, 21.742], [2.262, 0.621, 20.763], [2.531, 7.536, 25.868], [8.656, 9.07, 20.432], [2.531, 4.037, 25.867], [4.974, 7.538, 25.825], [1.099, 0.537, 24.332], [0.23, 8.858, 17.238], [5.995, 6.146, 17.952], [1.099, 4.037, 24.329], [3.592, 0.516, 22.259], [2.53, 0.536, 25.872], [7.363, 4.057, 20.545], [8.936, 5.791, 25.432], [1.954, 3.812, 19.839], [3.247, 5.054, 20.711], [10.229, 4.038, 25.8], [8.81, 3.967, 21.988], [10.226, 0.542, 25.8], [4.974, 4.04, 25.826], [6.057, 9.319, 20.38], [4.932, 2.294, 23.868], [6.159, 0.624, 22.133], [7.087, 7.798, 18.533], [4.626, 9.271, 21.797], [6.145, 7.536, 22.214], [2.213, 2.286, 24.054], [7.303, 7.605, 20.49], [1.098, 7.538, 24.33], [8.934, 9.291, 25.432], [7.4, 0.592, 20.388], [7.458, 5.792, 24.053], [5.994, 5.788, 20.151], [8.88, 0.568, 21.87], [7.789, 7.541, 25.866], [6.343, 4.043, 24.35], [10.184, 9.292, 23.844], [3.752, 10.255, 17.313], [0.839, 2.069, 20.108], [0.907, 9.727, 20.129], [0.79, 7.734, 15.696], [5.121, 1.866, 12.043], [6.095, 1.585, 13.806], [3.935, 9.214, 15.493], [6.398, 5.589, 14.371], [8.576, 2.323, 20.065], [8.121, 9.24, 16.482], [3.392, 2.314, 20.394], [8.015, 1.15, 13.582], [5.251, 0.368, 15.044], [7.8, 6.15, 16.556], [5.12, 9.228, 18.436], [7.064, 3.008, 15.051], [9.1, 6.173, 12.204], [4.469, 7.327, 18.679], [2.52, 4.713, 15.586], [5.53, 2.434, 17.423], [10.349, 1.079, 15.219], [9.187, 5.053, 17.458], [3.63, 9.821, 19.963], [2.745, 7.488, 15.97], [9.015, 2.579, 14.612], [1.864, 7.44, 19.133], [9.484, 3.424, 16.468], [10.046, 8.968, 14.562], [1.198, 0.838, 17.517], [5.042, 5.073, 16.604], [5.508, 8.355, 16.466], [0.605, 6.27, 14.05], [6.772, 0.212, 18.403]]}, "structure_after_r2SCAN": {"cell_angstrom": [10.5, 10.5, 31.0], "elements": "O Si Si Si O O O Si O O O O O O O Si O O Si Si O O Si O O Si O O Si O Si O Si O Si O O O Si O O O O O Si Si O O O Si O O O O Si O O Si O O O O O Si O Si O Si Si Si O O O O Hf O O O Hf Hf O Hf O Hf Hf O O Hf O O O O Hf O O O O Hf Hf O O O Hf O O Hf O O O O Hf O Hf Hf O O Hf Hf Hf O O O O O O O O O Hf O O Hf Hf Hf Hf O O O O Hf O O O O Zr O Zr Zr Ra O Ra O O O O Zr O O O Ra Ra O Zr O O Zr Ra O O Ra O O O O", "tags": "000101011001010100111011011100010111100000010000100101010111101011000101121212111112222212121112122222221121222112121211212212111121221211222111111111111111111111111111111111", "positions_angstrom": [[7.743, 0.365, 5.462], [9.655, 6.299, 8.08], [7.18, 1.645, 6.337], [8.248, 6.392, 10.818], [1.966, 5.513, 5.664], [2.633, 4.008, 9.585], [10.245, 7.582, 7.295], [2.332, 9.449, 10.264], [2.179, 0.542, 10.635], [6.762, 8.245, 5.267], [7.498, 1.3, 7.915], [10.049, 0.393, 10.42], [8.402, 5.485, 7.43], [7.353, 7.727, 10.658], [0.429, 5.288, 8.002], [0.341, 10.14, 14.405], [3.124, 0.401, 6.688], [3.268, 7.054, 7.426], [10.329, 9.791, 11.572], [1.697, 3.85, 10.916], [7.014, 5.32, 10.758], [9.973, 4.476, 5.71], [5.443, 5.767, 10.918], [5.188, 6.922, 12.048], [5.882, 6.712, 7.254], [10.354, 5.328, 12.836], [8.863, 9.232, 11.948], [7.274, 10.229, 10.012], [1.796, 0.036, 7.558], [5.55, 1.588, 6.137], [4.544, 6.226, 8.013], [0.98, 8.776, 10.957], [3.195, 3.532, 8.104], [9.309, 6.495, 9.622], [4.203, 3.186, 12.362], [0.46, 0.056, 12.849], [4.537, 3.404, 13.942], [1.057, 1.199, 8.452], [6.973, 10.341, 8.464], [4.412, 6.795, 5.128], [4.245, 4.676, 7.63], [9.366, 8.758, 5.276], [4.045, 2.17, 8.213], [4.762, 4.455, 11.51], [7.913, 9.271, 5.856], [8.308, 4.665, 6.032], [7.144, 5.593, 5.229], [2.264, 9.379, 8.603], [2.602, 3.22, 12.116], [2.872, 6.86, 5.848], [5.365, 10.351, 8.106], [4.759, 6.349, 9.59], [7.734, 9.245, 7.505], [3.703, 8.848, 10.89], [6.051, 6.814, 5.643], [0.57, 2.758, 10.541], [7.751, 3.126, 6.007], [7.412, 9.216, 11.247], [1.773, 9.868, 15.125], [4.011, 8.659, 13.568], [2.367, 3.226, 18.027], [1.903, 3.441, 7.092], [9.726, 3.905, 13.368], [0.908, 4.65, 6.569], [0.9, 5.102, 11.567], [4.684, 8.495, 12.155], [0.64, 10.018, 6.587], [0.274, 8.526, 6.096], [4.538, 0.976, 7.255], [0.838, 1.276, 10.028], [1.712, 7.989, 5.458], [6.086, 9.391, 12.174], [0.332, 5.894, 16.922], [2.132, 5.522, 24.117], [9.914, 2.03, 21.724], [10.105, 2.026, 23.911], [8.452, 5.834, 20.821], [2.133, 9.022, 24.12], [4.806, 1.924, 21.846], [4.6, 5.681, 21.774], [6.054, 2.091, 20.264], [10.159, 5.314, 21.722], [0.356, 7.231, 22.09], [3.598, 9.021, 25.518], [6.263, 0.278, 24.416], [7.378, 2.029, 24.118], [4.85, 5.527, 23.933], [6.263, 7.276, 24.416], [7.472, 4.298, 18.62], [4.893, 0.275, 25.89], [0.319, 4.864, 19.808], [7.708, 3.778, 25.934], [10.129, 9.162, 21.729], [5.805, 3.788, 22.221], [0.858, 3.682, 22.216], [7.375, 9.028, 24.121], [0.833, 0.334, 22.337], [3.598, 2.021, 25.518], [8.855, 2.026, 25.498], [10.147, 7.276, 25.865], [7.707, 0.279, 25.933], [10.104, 5.525, 23.91], [3.597, 5.521, 25.515], [4.85, 9.026, 23.934], [3.502, 7.341, 21.808], [2.207, 0.355, 20.816], [2.45, 7.27, 25.934], [8.57, 8.816, 20.554], [2.45, 3.771, 25.933], [4.894, 7.272, 25.891], [1.018, 0.271, 24.398], [0.128, 8.63, 17.24], [6.045, 5.86, 18.029], [1.018, 3.771, 24.396], [3.533, 0.245, 22.322], [2.45, 0.271, 25.938], [7.337, 3.801, 20.6], [8.855, 5.525, 25.498], [1.919, 3.54, 19.876], [3.21, 4.79, 20.757], [10.148, 3.773, 25.866], [8.772, 3.719, 22.047], [10.146, 0.276, 25.866], [4.894, 3.775, 25.892], [5.988, 9.082, 20.434], [4.851, 2.028, 23.935], [6.097, 0.364, 22.209], [7.051, 7.581, 18.564], [4.553, 9.001, 21.843], [6.076, 7.284, 22.276], [2.133, 2.02, 24.12], [7.226, 7.373, 20.523], [1.018, 7.272, 24.396], [8.854, 9.026, 25.498], [7.334, 0.348, 20.437], [7.377, 5.526, 24.119], [5.937, 5.522, 20.204], [8.836, 0.321, 21.925], [7.708, 7.276, 25.932], [6.263, 3.777, 24.416], [10.103, 9.026, 23.911], [3.678, 10.119, 17.41], [0.785, 1.822, 20.162], [0.817, 9.486, 20.182], [0.749, 7.564, 15.718], [5.006, 1.835, 12.038], [5.999, 1.548, 13.804], [3.841, 9.187, 15.538], [6.303, 5.473, 14.434], [8.522, 2.076, 20.15], [8.025, 9.09, 16.439], [3.324, 2.064, 20.501], [7.899, 1.076, 13.491], [5.123, 0.426, 15.125], [7.785, 5.935, 16.595], [5.082, 8.994, 18.45], [7.036, 2.929, 15.002], [9.048, 6.159, 12.206], [4.489, 7.101, 18.684], [2.495, 4.551, 15.675], [5.231, 2.149, 17.479], [10.122, 0.861, 15.22], [9.21, 4.856, 17.446], [3.552, 9.533, 20.035], [2.709, 7.428, 15.97], [8.951, 2.46, 14.535], [1.866, 7.242, 19.166], [9.525, 3.272, 16.389], [10.004, 8.762, 14.526], [0.984, 0.653, 17.546], [5.022, 4.863, 16.715], [5.437, 8.333, 16.439], [0.564, 6.095, 14.05], [6.74, -0.0, 18.475]]}, "run_times": ["melt and quench of 2 cells with the learned potential PET-MAD, 64 runs (174 atoms): 2,303 to 6,166 s each on 4 vCPUs (AMD EPYC, Intel Xeon).", "r²SCAN relaxation, 127 runs (174 atoms): 258 to 2,136 s each on 16 vCPUs (AMD EPYC, Intel Xeon).", "HSE06 single point, 4 runs (174 atoms): 678 to 1,135 s each on 16 vCPUs (AMD EPYC)."]}